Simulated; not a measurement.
{"property": "formation energy and charge levels of a defect in a 2D semiconductor or insulator", "host": "monolayer MoTe₂ (2H)", "formula": "MoTe2", "defect": "As on a site of Te beside a vacancy on a site of Te in the same plane of atoms", "symbol": "As_Te–v_Te", "series": ["Atoms on a site of Te, beside a vacancy on a site of Te in the same plane of atoms, in monolayer MoTe₂, with what is put in changing", "Monolayers with As on the site of an anion beside a vacancy on the site of an anion in the same plane of atoms, with the host changing"], "method": "Plane-wave PAW DFT in our DFT code, on a free-standing monolayer that repeats only in its plane, with no symmetry and no vibrations. r²SCAN+rVV10 made 94 rough relaxations in a cell of 36 sites at one k-point, from different sites, remade bonds, random moves and net spins, and from the lowest neutral shapes among 120 relaxations in a learned potential. The search had no starts from the learned potential PET-MAD. In 3,051 other cases its starts gave a neutral form over 0.1 eV (4% of a typical gap) below the other first starts' in 1.0%, and such a form of another defect in 2.4%. That test covered only neutral states. r²SCAN+rVV10 relaxed the lowest few at each charge in the main cell of 108 sites at Γ, and HSE06, which has no dispersion here, relaxed the lowest few of those, and each charge's shape at the next. r²SCAN+rVV10 also tried HSE06's lowest. rev-vdW-DF2 relaxed only r²SCAN+rVV10's lowest, or failing that HSE06's. Each of these three functionals has its own lattice, which is held. Forces were brought under 0.025 eV/Å. The charges from −2 to +2 were tried. The screened hybrid is a single point on HSE06's structure. It is r²SCAN with a share of exact exchange that follows the sheet's calculated screening, from 5% at short range to 100% at long range. Spin–orbit coupling is only in the values that name it, which are single points with any moment along the normal. Each listed charge's lowest state in the main cell was tested by our DFT code's search for lower electronic states. A charged cell is corrected to a lone defect by our own form of the dielectric-slab correction (after Komsa and others, Phys. Rev. X 4, 031044), with r²SCAN+rVV10's static polarisabilities and the far atoms' potentials.", "lab_check_and_known_error": "This kind missed its lab check for levels, sites and ionisation energies, and passed it for the type of doping. The levels were measured by tunnelling in Mo and W dichalcogenides on substrates, while these sheets are free, and are themselves uncertain by 0.1 to 0.35 eV. With spin–orbit shifts added, HSE06's one-electron levels missed 21 measured depths by 0.30 eV on average (14% of the gap, against a mark of 10%), mostly by being shallower, and ordered 87% of clearly different pairs rightly. Its charge transition levels missed 12 by 0.29 eV (15%), the screened hybrid's by 0.27 (14%), and both ordered only 55% rightly. HSE06 had the measured type of doping in 24 of 26 cases, and the site, shape or spin in 10 of 14, some of them measured on thicker crystals, and two hosts' ionisation energies missed by 3% on average. Before doubtful measurements were set aside those were 25 of 29, 10 of 15 and, for three hosts, 6%. No formation energy was checked against a measurement. In r²SCAN+rVV10, and mostly in Mo and W dichalcogenides, a cell about twice as large moved formation energies and levels by 0.02 eV on average (under 1% of the mean energy or gap), though a shallow carrier's can move by 0.2. In that functional VASP repeated 49 formation energies to 0.02 eV on average (0.7% of their mean size), and 99 levels to under 0.01 eV (0.3% of the gap). In 59 cases from across this kind, a search with three times the starts found an HSE06 state that was over 0.1 eV lower (4% of a typical gap) at 10 of 195 charges, by up to 0.85 eV, though at none in a Mo or W dichalcogenide.", "definitions": "A defect counts as named while its guests stay near their sites and no other atom leaves its own by most of a bond. Other defects of the same atoms, such as swaps, weren't searched in full. Charge transition levels are thermodynamic, between the lowest shapes and spins found at each charge, and include the weakly screened energy of charging a sheet in vacuum. Of the band gaps, only the screened hybrid's and G₀W₀'s have that energy too, so a level just beyond another method's edge (a negative depth) can be inside a free sheet's gap. The screened hybrid's depths can be a few tenths of an eV too large, as its gap is mostly wider than G₀W₀'s and lacks spin–orbit coupling. A substrate or a dielectric would narrow the gap, and make donors and acceptors shallower. A carrier spreads over the cell if its mean weight on the outer half of the atoms is over 60% of that on all. A charge that is only such a carrier isn't counted, and a method that doesn't hold a charge has no value for its levels. A defect that is positive at mid-gap acts as a donor, and one that is negative as an acceptor, while a neutral one may still be a deep trap. There two charges are given where a level lies within 0.1 eV, and a neutral defect's spread carrier counts as given up. The screening length is 2π times the in-plane polarisability. One-electron levels are Kohn–Sham eigenvalues above that method's valence band, aligned by the far atoms with no charge correction. They're among the ten bands on either side of the last filled one, less those that spread over the cell. Without spin or spin–orbit coupling each holds two electrons. HSE06's solid reservoirs have r²SCAN+rVV10's cells, which are scaled to its own minimum unless they hold layers, chains or molecules. In a limit that is rich in one of the host's elements, the monolayer sets the other's, and no further compound is considered. A method in which the monolayer is unstable against its elements has no such limits. Heights count from the bent sheet, and nearest atoms are in Å from the defect's middle, with z along the normal. Moments are Hirshfeld's. A small v is a vacancy.", "notes": ["As_Te–v_Te(+1) is counted, in r²SCAN+rVV10 and the runs that start from it, with another shape. There: One As lies 0.43 Å inwards and 0.16 Å sideways from a site of Te, with 3 Mo at 2.49 (×2) and 2.51 Å. A site of Te is empty, and around it Mo–Mo is 3.05, 3.16 and 3.20 Å, against 3.54 Å in the perfect sheet. The two sites are 3.54 Å apart, in one plane of atoms. Of the host's atoms, these have drawn together: Mo–Mo from 3.54 to 3.05 Å and Mo–Mo from 3.54 to 3.16 Å. The sheet bends by 0.1 Å across the cell.", "As_Te–v_Te(-2) has opposed moments in HSE06, which favours them, so it may be a broken-symmetry stand-in for the true spin state. Its largest moment is 1.0 μB there, and 0.8 in r²SCAN+rVV10.", "In r²SCAN+rVV10 the level to the charge +2 lies well inside the valence band, and isn't listed.", "In HSE06 the charge +1 is stable over less than 0.15 eV, which is within the method's error."], "host_values": {"lattice_constants_Å": {"HSE06": [3.512], "r²SCAN+rVV10": [3.54], "rev-vdW-DF2": [3.538]}, "bonds_in_HSE06_Å": {"Mo–Te": [2.7]}, "band_gap_eV": {"HSE06": 1.57, "screened hybrid": 1.9, "r²SCAN+rVV10": 1.17, "rev-vdW-DF2": 1.11, "r²SCAN+rVV10 with spin–orbit coupling": 1.04, "G₀W₀ from r²SCAN, on HSE06's structure": 1.67}, "valence_band_from_the_vacuum_eV": {"HSE06": -5.22, "screened hybrid": -5.4, "r²SCAN+rVV10": -5.08, "rev-vdW-DF2": -5.08, "r²SCAN+rVV10 with spin–orbit coupling": -4.95}, "static_screening_length_in_r²SCAN+rVV10_Å": 67.6, "carriers_trapped_by_the_perfect_sheet": {"about": "In the same cells and methods, the sheet with no defect was searched for a pair of holes or of electrons that traps itself, from joined atoms and broken bonds, and in HSE06 for a single carrier, from a few distortions. A positive depth means that they are lower trapped than in the band, and a negative one that the state is metastable. No barrier to trapping was calculated, and none of this was checked against a measurement.", "states": [{"carriers": "an electron", "structure_in_HSE06": "No bond is made or broken. The largest moment is 0.78 μB, on Mo.", "transition": "(0/-1)", "below_the_conduction_band_eV": {"HSE06": -0.06, "screened hybrid": 0.02}}, {"carriers": "two electrons", "structure_in_HSE06": "No bond is made or broken. The largest moment is 0.80 μB, on Mo.", "transition": "(0/-2)", "below_the_conduction_band_eV": {"HSE06": -0.33, "screened hybrid": -0.24}}]}, "formation_energy_eV_per_formula_unit": {"HSE06": -1.0, "r²SCAN+rVV10": -0.66, "rev-vdW-DF2": -0.53}}, "formation_energy_when_neutral_eV": {"from solid As (R-3m) and solid Te (P3_121)": {"HSE06": 3.47, "r²SCAN+rVV10": 3.37, "rev-vdW-DF2": 3.17}, "on the two limits": "They are lower bounds, since a guest's own compounds with the host's elements may form first, which can raise them by several eV.", "Mo-rich, with As from solid As (R-3m)": {"HSE06": 2.47, "r²SCAN+rVV10": 2.71, "rev-vdW-DF2": 2.64}, "Te-rich, with As from solid As (R-3m)": {"HSE06": 3.47, "r²SCAN+rVV10": 3.37, "rev-vdW-DF2": 3.17}}, "energy_to_part_it_into_its_two_neutral_defects_eV": {"HSE06": 0.14, "r²SCAN+rVV10": 0.14, "rev-vdW-DF2": 0.1}, "charge_with_the_Fermi_level_at_mid_gap": {"HSE06": "-1", "screened hybrid": "-1", "r²SCAN+rVV10": "-1", "rev-vdW-DF2": "-1"}, "charges_stable_within_the_gap": {"HSE06": [1, 0, -1], "screened hybrid": [0, -1]}, "charge_transition_levels": [{"transition": "(+1/0)", "caution": "Some of these results are doubtful; see the notes after them.", "from_the_vacuum_eV": {"HSE06": -5.21, "screened hybrid": -5.48, "r²SCAN+rVV10": -5.29, "rev-vdW-DF2": -5.28, "r²SCAN+rVV10 with spin–orbit coupling": -5.24}, "above_the_valence_band_eV": {"HSE06": 0.01, "screened hybrid": -0.08, "r²SCAN+rVV10": -0.22, "rev-vdW-DF2": -0.2, "r²SCAN+rVV10 with spin–orbit coupling": -0.29}, "below_the_conduction_band_eV": {"HSE06": 1.56, "screened hybrid": 1.98, "r²SCAN+rVV10": 1.39, "rev-vdW-DF2": 1.31, "r²SCAN+rVV10 with spin–orbit coupling": 1.33}, "notes_on_the_results": {"caution": ["At the charge +1, r²SCAN+rVV10 has another shape or spin than HSE06, and rev-vdW-DF2 starts from that."]}}, {"transition": "(0/-1)", "from_the_vacuum_eV": {"HSE06": -4.64, "screened hybrid": -4.61, "r²SCAN+rVV10": -4.63, "rev-vdW-DF2": -4.68, "r²SCAN+rVV10 with spin–orbit coupling": -4.6}, "above_the_valence_band_eV": {"HSE06": 0.58, "screened hybrid": 0.79, "r²SCAN+rVV10": 0.44, "rev-vdW-DF2": 0.4, "r²SCAN+rVV10 with spin–orbit coupling": 0.34}, "below_the_conduction_band_eV": {"HSE06": 0.99, "screened hybrid": 1.12, "r²SCAN+rVV10": 0.73, "rev-vdW-DF2": 0.71, "r²SCAN+rVV10 with spin–orbit coupling": 0.69}}, {"transition": "(-1/-2)", "from_the_vacuum_eV": {"HSE06": -3.54, "screened hybrid": -3.44, "r²SCAN+rVV10": -3.46, "rev-vdW-DF2": -3.38, "r²SCAN+rVV10 with spin–orbit coupling": -3.45}, "above_the_valence_band_eV": {"HSE06": 1.68, "screened hybrid": 1.96, "r²SCAN+rVV10": 1.61, "rev-vdW-DF2": 1.7, "r²SCAN+rVV10 with spin–orbit coupling": 1.5}, "below_the_conduction_band_eV": {"HSE06": -0.11, "screened hybrid": -0.06, "r²SCAN+rVV10": -0.44, "rev-vdW-DF2": -0.59, "r²SCAN+rVV10 with spin–orbit coupling": -0.46}, "notes_on_the_results": {"caution": ["In HSE06 and the screened hybrid the perfect sheet's own level for trapped electrons is deeper than this one or within 0.2 eV of it, so in this step the defect holds them little better, if at all."]}}], "agreement_of_the_methods": "HSE06, r²SCAN+rVV10 and rev-vdW-DF2 agree on the sign of the formation energy from the elements, and span 0.30 eV, or 9% of the largest. HSE06, screened hybrid, r²SCAN+rVV10 and rev-vdW-DF2 agree on its charge at mid-gap. From the vacuum, the 4 functionals' (+1/0) levels span 0.27 eV, or 17% of HSE06's gap. From the vacuum, the 4 functionals' (0/-1) levels span 0.07 eV, or 4% of HSE06's gap. From the vacuum, the 4 functionals' (-1/-2) levels span 0.16 eV, or 10% of HSE06's gap.", "states": [{"charge": 1, "method": "HSE06", "net_spin_μB": 0, "structure": "One Te lies 1.25 Å sideways from a site of Mo, with 3 Mo at 2.54, 2.57 and 2.80 Å. From it, that site's other neighbours are 4 Te at 3.54 (×2) and 3.55 (×2) Å. One Mo lies in the sheet's middle plane, in a hollow, with 2 Mo at 2.64 Å and 7 Te at 2.72 (×4), 2.80 and 2.89 (×2) Å. One As lies 0.11 Å inwards from a site of Te, with 3 Mo at 2.44 and 2.59 (×2) Å. A site of Te is empty, and around it Mo–Mo is 3.04 Å, against 3.51 Å in the perfect sheet. A site of Te is empty, and around it Mo–Mo is 3.04 Å, against 3.51 Å in the perfect sheet. Of the host's atoms, these have drawn together: Mo–Mo from 3.51 to 3.04 Å, Mo–Mo from 3.51 to 3.08 Å and Mo–Mo from 3.51 to 3.14 Å.", "Bader_charges_e": ["Te -0.39", "Mo +0.64", "As -0.40"], "one_electron_levels_in_the_gap_eV": {"HSE06": ["0.82: empty, 73% on Mo, 26% on Te", "1.15: empty, 71% on Mo, 28% on Te", "1.33: empty, 69% on Mo, 31% on Te", "1.54 (×2): empty, 57% on Mo, 40% on Te"], "r²SCAN+rVV10 with spin–orbit coupling": ["0.07 (×2): empty", "0.78 (×2): empty", "0.95 (×2): empty"]}, "charge_correction_eV": 0.63, "nearest_atoms": ["Te -0.05 0.35 0.01", "Mo -2.47 1.76 0.01", "As 2.40 -3.05 1.62", "Mo 0.99 -1.99 -0.07", "Mo 2.48 0.66 -0.05", "Mo 2.37 -5.00 -0.08", "Mo 4.07 -2.04 -0.09", "Mo -4.89 0.72 0.01", "Mo -2.79 4.38 0.01", "Te -1.08 3.23 1.82", "Te -1.09 3.23 -1.81", "Te -3.03 -0.19 1.82", "Te -3.05 -0.17 -1.81", "Te -4.50 2.93 -1.68", "Te -4.50 2.93 1.70", "Te -0.96 -3.00 1.67", "Te 4.08 -0.14 1.84", "Te 2.36 2.87 1.68", "Te -1.04 -3.00 -1.73", "Te 2.36 2.91 -1.72", "Te 5.82 -3.06 1.73", "Te 4.09 -6.04 1.74", "Te 0.69 -6.07 1.76", "Te 2.41 -3.04 -1.99", "Te 4.13 -0.06 -1.94", "Mo -2.98 -2.19 0.00", "Mo 0.68 4.20 0.00"], "next_states_found": [{"higher_by_eV": {"HSE06": 0.09}, "net_spin_μB": 0, "structure": "One Mo lies 0.05 Å from the sheet's middle plane, in a hollow, with 1 As at 2.57 Å, 2 Mo at 2.59 and 2.67 Å and 6 Te at 2.70, 2.73, 2.75, 2.77 and 2.89 (×2) Å. One Te lies 1.23 Å sideways from a site of Mo, with 3 Mo at 2.54, 2.56 and 2.77 Å. From it, that site's other neighbours are 3 Te at 3.49, 3.56 and 3.60 Å. One As lies 0.18 Å inwards and 0.27 Å sideways from a site of Te, with 3 Mo at 2.54, 2.57 and 2.60 Å. A site of Te is empty, and around it Mo–Mo is 2.93 Å, against 3.51 Å in the perfect sheet. A site of Te is empty, and around it Mo–Mo is 2.93 Å, against 3.51 Å in the perfect sheet. Of the host's atoms, these have drawn together: Mo–Mo from 3.51 to 2.93 Å, Mo–Mo from 3.51 to 3.11 Å and Mo–Mo from 3.51 to 3.14 Å."}, {"higher_by_eV": {"HSE06": 0.13}, "net_spin_μB": 0, "structure": "One As lies 0.48 Å inwards and 0.15 Å sideways from a site of Te, with 3 Mo at 2.46 and 2.48 (×2) Å. A site of Te is empty, and around it Mo–Mo is 3.06, 3.14 and 3.21 Å, against 3.51 Å in the perfect sheet. The two sites are 3.51 Å apart, in one plane of atoms. Of the host's atoms, these have drawn together: Mo–Mo from 3.51 to 3.06 Å and Mo–Mo from 3.51 to 3.14 Å."}]}, {"charge": 0, "method": "HSE06", "net_spin_μB": 1, "structure": "One As lies 0.33 Å inwards and 0.15 Å sideways from a site of Te, with 3 Mo at 2.50 (×2) and 2.55 Å. A site of Te is empty, and around it Mo–Mo is 3.15 and 3.21 (×2) Å, against 3.51 Å in the perfect sheet. The two sites are 3.51 Å apart, in one plane of atoms. Of the host's atoms, these have drawn together: Mo–Mo from 3.51 to 3.15 Å.", "largest_moments_μB": ["Mo 0.36", "As 0.20", "Mo 0.18", "Mo 0.16", "Mo 0.07", "Mo 0.05"], "Bader_charges_e": ["As -0.44"], "one_electron_levels_in_the_gap_eV": {"HSE06": ["1.30: up, empty, 72% on Mo, 26% on Te", "1.44: up, empty, 71% on Mo, 28% on Te", "0.57: down, empty, 57% on Mo, 26% on Te, 17% on As", "1.41: down, empty, 71% on Mo, 28% on Te", "1.48: down, empty, 69% on Mo, 27% on Te"], "r²SCAN+rVV10 with spin–orbit coupling": ["0.17: empty", "0.82: empty", "0.89: empty", "0.93: empty", "0.97: empty"]}, "nearest_atoms": ["As 0.84 -1.46 1.37", "Mo -0.79 -0.37 -0.19", "Mo 2.59 -0.54 -0.17", "Mo 0.94 -3.56 -0.08", "Mo -2.44 2.40 -0.18", "Mo 0.76 2.38 -0.20", "Te 2.46 1.41 1.67", "Te -2.45 -1.44 1.67", "Te 0.88 -1.57 -1.95", "Te -4.18 1.48 1.69", "Te 0.85 4.35 1.66", "Te -2.52 4.38 1.68", "Te 4.31 -1.55 1.69", "Te -0.80 -4.55 1.75", "Te 2.66 -4.57 1.75", "Te -0.85 1.48 -2.12"], "next_states_found": [{"higher_by_eV": {"HSE06": 0.19}, "net_spin_μB": 1, "structure": "One Te lies 1.27 Å sideways from a site of Mo, with 3 Mo at 2.54, 2.57 and 2.80 Å. From it, that site's other neighbours are 4 Te at 3.54 (×3) and 3.56 Å. One Mo lies in the sheet's middle plane, in a hollow, with 2 Mo at 2.64 Å and 7 Te at 2.71 (×4), 2.80 and 2.89 (×2) Å. One As lies 0.11 Å inwards from a site of Te, with 3 Mo at 2.44 and 2.59 (×2) Å. A site of Te is empty, and around it Mo–Mo is 2.96 Å, against 3.51 Å in the perfect sheet. A site of Te is empty, and around it Mo–Mo is 2.96 Å, against 3.51 Å in the perfect sheet. Of the host's atoms, these have drawn together: Mo–Mo from 3.51 to 2.96 Å and Mo–Mo from 3.51 to 3.09 Å (×2)."}]}, {"charge": -1, "method": "HSE06", "net_spin_μB": 0, "structure": "One As lies 0.23 Å inwards and 0.13 Å sideways from a site of Te, with 3 Mo at 2.54 (×2) and 2.58 Å. A site of Te is empty, and around it Mo–Mo is 3.20, 3.24 and 3.30 Å, against 3.51 Å in the perfect sheet. The two sites are 3.51 Å apart, in one plane of atoms.", "Bader_charges_e": ["As -0.46"], "one_electron_levels_in_the_gap_eV": {"HSE06": ["0.10: filled, 65% on Mo, 24% on Te, 11% on As", "1.46: empty, 71% on Mo, 26% on Te", "1.49: empty, 72% on Mo, 27% on Te"], "r²SCAN+rVV10 with spin–orbit coupling": ["0.94 (×2): empty", "0.98 (×2): empty"]}, "charge_correction_eV": 0.66, "nearest_atoms": ["As 0.84 -1.46 1.44", "Mo 2.56 -0.55 -0.17", "Mo -0.78 -0.45 -0.23", "Mo 0.90 -3.52 -0.12", "Mo -2.43 2.40 -0.17", "Mo 0.77 2.40 -0.20", "Te -2.43 -1.44 1.65", "Te 2.46 1.40 1.66", "Te -4.18 1.47 1.68", "Te 0.84 4.36 1.67", "Te -2.52 4.37 1.69", "Te 4.29 -1.54 1.68", "Te -0.80 -4.53 1.73", "Te 2.62 -4.54 1.71", "Te 0.88 -1.58 -2.01", "Te -0.84 1.47 -2.10"], "next_states_found": [{"higher_by_eV": {"HSE06": 0.31}, "net_spin_μB": 2, "structure": "One As lies 0.21 Å inwards and 0.05 Å sideways from a site of Te, with 3 Mo at 2.50 and 2.54 (×2) Å. A site of Te is empty, and around it Mo–Mo is 3.59, 3.66 and 3.70 Å, against 3.51 Å in the perfect sheet. The two sites are 3.51 Å apart, in one plane of atoms."}]}, {"charge": -2, "method": "HSE06", "net_spin_μB": 1, "structure": "One As lies 0.22 Å inwards and 0.10 Å sideways from a site of Te, with 3 Mo at 2.54 (×2) and 2.58 Å. A site of Te is empty, and around it Mo–Mo is 3.38, 3.45 and 3.50 Å, against 3.51 Å in the perfect sheet. The two sites are 3.51 Å apart, in one plane of atoms.", "largest_moments_μB": ["Mo 1.01", "Mo 0.97", "Mo -0.68", "Mo -0.28", "Mo -0.06", "Mo -0.06", "Mo -0.05"], "Bader_charges_e": ["As -0.48"], "one_electron_levels_in_the_gap_eV": {"HSE06": ["0.02: up, filled, 66% on Mo, 29% on Te, 5% on As", "0.12: up, filled, 67% on Mo, 25% on Te, 8% on As", "0.40: up, filled, 69% on Mo, 29% on Te", "0.13: down, filled, 75% on Mo, 25% on Te", "0.27: down, filled, 64% on Mo, 26% on Te, 10% on As"], "r²SCAN+rVV10 with spin–orbit coupling": ["0.00: filled", "0.10: filled", "0.17: filled", "0.51: filled"]}, "charge_correction_eV": 2.62, "nearest_atoms": ["As 0.85 -1.48 1.46", "Mo 2.57 -0.56 -0.16", "Mo -0.78 -0.50 -0.23", "Mo 0.91 -3.51 -0.12", "Mo -2.60 2.43 -0.20", "Mo 0.90 2.43 -0.22", "Te -2.45 -1.43 1.67", "Te 2.49 1.39 1.68", "Te 0.85 4.38 1.66", "Te -2.56 4.40 1.67", "Te -4.24 1.46 1.71", "Te 4.30 -1.54 1.68", "Te -0.81 -4.51 1.71", "Te 2.61 -4.53 1.72", "Te 0.90 -1.57 -2.02", "Te -0.85 1.50 -2.01"], "next_states_found": [{"higher_by_eV": {"HSE06": 0.19}, "net_spin_μB": 3, "structure": "One As lies 0.20 Å inwards from a site of Te, with 3 Mo at 2.54 Å. A site of Te is empty, and around it Mo–Mo is 3.73, 3.75 and 3.81 Å, against 3.51 Å in the perfect sheet. The two sites are 3.52 Å apart, in one plane of atoms."}]}], "lowest_neutral_shapes_of_the_search": [{"method": "r²SCAN+rVV10, roughly, in the small cell", "above_the_lowest_eV": 0.0, "net_spin_μB": 1, "structure": "One As lies 0.31 Å inwards and 0.11 Å sideways from a site of Te, with 3 Mo at 2.51 (×2) and 2.55 Å. A site of Te is empty, and around it Mo–Mo is 3.22, 3.26 and 3.29 Å, against 3.54 Å in the perfect sheet. The two sites are 3.54 Å apart, in one plane of atoms."}, {"method": "r²SCAN+rVV10, roughly, in the small cell", "above_the_lowest_eV": 0.06, "net_spin_μB": 1, "structure": "One Te lies 0.05 Å along the normal and 1.33 Å sideways from a site of Mo, with 3 Mo at 2.58 (×2) and 2.87 Å. From it, that site's other neighbours are 4 Te at 3.54 (×2) and 3.65 (×2) Å. One Mo lies in the sheet's middle plane, in a hollow, with 2 Mo at 2.66 Å and 7 Te at 2.73 (×4), 2.87 and 2.90 (×2) Å. One As lies 0.12 Å inwards and 0.14 Å sideways from a site of Te, with 3 Mo at 2.45, 2.59 and 2.61 Å. A site of Te is empty, and around it Mo–Mo is 2.94 Å, against 3.54 Å in the perfect sheet. A site of Te is empty, and around it Mo–Mo is 2.94 Å, against 3.54 Å in the perfect sheet. Of the host's atoms, these have drawn together: Mo–Mo from 3.54 to 2.94 Å, Mo–Mo from 3.54 to 3.08 Å and Mo–Mo from 3.54 to 3.17 Å."}, {"method": "r²SCAN+rVV10, roughly, in the small cell", "above_the_lowest_eV": 0.15, "net_spin_μB": 1, "structure": "One Mo lies in the sheet's middle plane, in a hollow, with 1 As at 2.58 Å, 2 Mo at 2.61 and 2.71 Å and 6 Te at 2.70, 2.74, 2.76, 2.82 and 2.89 (×2) Å. One Te lies 1.27 Å sideways from a site of Mo, with 3 Mo at 2.58 (×2) and 2.82 Å. From it, that site's other neighbours are 3 Te at 3.49, 3.57 and 3.68 Å. One As lies 0.14 Å inwards and 0.31 Å sideways from a site of Te, with 3 Mo at 2.54, 2.58 and 2.61 Å. A site of Te is empty, and around it Mo–Mo is 2.88 Å, against 3.54 Å in the perfect sheet. A site of Te is empty, and around it Mo–Mo is 2.88 Å, against 3.54 Å in the perfect sheet. Of the host's atoms, these have drawn together: Mo–Mo from 3.54 to 2.88 Å, Mo–Mo from 3.54 to 3.15 Å and Mo–Mo from 3.54 to 3.16 Å."}, {"method": "r²SCAN+rVV10, roughly, in the small cell", "above_the_lowest_eV": 0.36, "net_spin_μB": 3, "structure": "One As lies 0.13 Å inwards from a site of Te, with 3 Mo at 2.49 and 2.57 (×2) Å. A site of Te is empty, and around it Mo–Mo is 3.63, 3.73 and 3.99 Å, against 3.54 Å in the perfect sheet. The two sites are 3.54 Å apart, in one plane of atoms."}], "run_times": ["r²SCAN+rVV10 single point in our DFT code (36 atoms): 14 s on 4 vCPUs (AMD EPYC).", "r²SCAN+rVV10 rough relaxations of the search, up to eight in turn, in our DFT code, 22 runs (35 atoms): 72 to 1,786 s each on 4 vCPUs (AMD EPYC 9755).", "relaxations with a learned potential, and not DFT (35 atoms): 8 s on one shared H100.", "r²SCAN+rVV10 single point in our DFT code, 6 runs (107 to 108 atoms): 43 to 293 s each on 16 vCPUs (AMD EPYC, AMD EPYC 9755, Intel Xeon 6975P-C).", "r²SCAN+rVV10 relaxation in our DFT code, 17 runs (107 atoms): 144 to 565 s each on 16 vCPUs (AMD EPYC 9755, Intel Xeon 6975P-C).", "HSE06 single point in our DFT code (108 atoms): 14 s on one H100.", "HSE06 relaxation in our DFT code, 14 runs (107 atoms): 14 to 45 s each on one H100.", "HSE06 search for a lower electronic state in our DFT code, 5 runs (107 atoms): 56 to 108 s each on one H100.", "r²SCAN+rVV10 search for a lower electronic state in our DFT code, 5 runs (107 atoms): 761 to 1,289 s each on 16 vCPUs (AMD EPYC 9755, Intel Xeon 6975P-C, Intel Xeon Platinum 8488C).", "screened hybrid single point in our DFT code (108 atoms): 31 s on one H200.", "screened hybrid single point with a search for a lower electronic state in our DFT code, 4 runs (107 atoms): 62 to 165 s each on one H100.", "rev-vdW-DF2 single point in our DFT code (108 atoms): 26 s on 16 vCPUs (AMD EPYC).", "rev-vdW-DF2 relaxation with a search for a lower electronic state in our DFT code, 4 runs (107 atoms): 129 to 586 s each on 16 vCPUs (AMD EPYC 9755).", "r²SCAN+rVV10 spin–orbit single point in our DFT code (108 atoms): 15 s on one H200.", "r²SCAN+rVV10 spin–orbit single point with a search for a lower electronic state in our DFT code, 4 runs (107 atoms): 25 to 74 s each on one H100."]}